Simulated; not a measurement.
{"material": "amorphous SiO₂/largely crystalline HfO₂ with an oxide layer of Te", "family": "dipole layers between amorphous silica and largely crystalline hafnia", "design": {"dopant": "Te", "codopant": null, "share": 50}, "added_cations_1e14_per_cm2": {"Te": 7.26}, "method": "Learned potentials made this structure. NEP89 quenched the two films, and PET-MAD relaxed them, and then, with every mass set to 25 u, melted the middle of the stack at 5000 K, held it at 3200 K for 4.5 ps, cooled it to 1400 K in 9 ps and then to 100 K, and relaxed it. r²SCAN at 500 eV (PAW, Γ point, dipole correction) then relaxed it for up to 12 steps, towards 0.12 eV/Å. Atoms tagged 0 stayed where the potentials put them, and those tagged 2 moved as one body. The undoped stacks' and crystalline oxides' values were calculated beforehand in the DFT code, with the same PAW files. A threshold shift is the vacuum step of a blank, which is the same stack with a layer of HfO₂, less this stack's.", "check_against_measurements": "This method missed its check: for six elements, differences between mean shifts were 0.32 V off, where 0.25 was allowed and predicting no change gives 0.44. That supports a large change's direction, and not its size. The other quantities are unchecked. No measured shift was compared for Te.", "limits": "There is no silicon channel, gate metal or fixed charge, and the layer was put at the interface by hand. The potentials have no explicit long-range electrostatics. PET-MAD's energies favour large dipoles more than r²SCAN's do, so it probably exaggerates differences between layers. The slab's free faces can set its gap. The melt's height is fixed by an assumed volume for each oxide, which the added thickness mostly repeats.", "note": "This is one small glass. Its step scatters from glass to glass by 0.6 to 1.2 V, depending on the layer, so only the mean of many is a prediction. A state's shares are as the DFT code divides it among the atoms, and another division would give other shares.", "zero_of_the_shifts": "The blank only adds HfO₂ to HfO₂, which should shift nothing, yet its vacuum step lies 0.26 ± 0.05 V from that of the stack with no layer, for an unknown cause. So the zero of these shifts is unsure by about that much, and those from the blank were mostly more negative than the measured ones.", "threshold_shift_of_all_cells_V": {"mean": -0.907, "standard_error": 0.072, "cells": 128, "mean_from_the_stack_with_no_layer": -0.642}, "r2SCAN": {"vacuum_step_hafnia_less_silica_eV": -0.91, "slab_gap_eV": 2.345, "highest_filled_state_shares": {"Si": 0.0, "O": 0.95, "Hf": 0.05, "Te": 0.0}, "lowest_empty_state_shares": {"Si": 0.0, "O": 0.43, "Hf": 0.02, "Te": 0.55}, "threshold_shift_V": -1.395, "largest_force_left_eV_per_angstrom": 0.149, "dopants": {"Te": {"effective_coordination_number": 3.11, "oxygen_bond_angstrom": 1.91, "share_of_its_oxygens_on_Si": 0.5, "share_of_its_oxygens_on_Hf": 0.18}}, "Si_O_Si_bridges": 43, "oxygens_on_one_Si": 11, "O_O_bonds": 0}, "structure_from_the_learned_potentials": {"cell_angstrom": [10.5, 10.5, 30.0], "elements": "Si O Si Si Si O O Si O O Si O O O O O Si O Si O O O O Si O Si Si O O O O Si O O O Si Si Si O O O Si Si Si Si O Si O O O O O O Si O O Si O O O O O O O O O Si O O Si O O Hf Hf O O O O Hf O Hf O O O O O O O Hf O O O O Hf Hf O O O Hf Hf O O Hf Hf O O O Hf O O O O O O O Hf Hf O Hf O O O O O O O O Hf O Hf O Hf Hf O O Hf O Hf O Hf O Hf Hf O Te O Te O O O O Te Te Te O O Te O O O O Te O O Te O O O", "tags": "000101000001100001110101011000110100001110110110101011000011010011101011212221211122111211212222122122212211221122212211112211121211211221221111111111111111111111111111", "positions_angstrom": [[4.517, 4.554, 6.114], [3.075, 4.313, 6.808], [4.161, 9.939, 6.131], [7.582, 7.527, 12.064], [8.043, 7.101, 6.197], [4.307, 0.552, 10.152], [4.951, 3.144, 5.458], [3.866, 0.668, 8.612], [1.1, 3.578, 8.474], [8.564, 9.489, 8.563], [5.426, 1.963, 6.475], [8.395, 0.274, 10.932], [9.378, 0.477, 13.396], [9.339, 2.092, 8.202], [1.422, 2.11, 6.367], [8.844, 5.83, 5.6], [1.598, 0.598, 6.948], [7.196, 8.759, 13.044], [3.74, 0.256, 11.641], [8.152, 8.155, 10.692], [9.036, 8.365, 6.259], [3.786, 5.809, 11.379], [6.899, 2.22, 7.04], [9.046, 5.44, 13.818], [2.257, 0.732, 8.426], [5.354, 5.683, 11.072], [8.934, 9.454, 10.126], [7.51, 6.721, 7.695], [4.508, 1.939, 7.829], [8.569, 0.456, 6.306], [2.216, 10.274, 11.53], [1.157, 9.059, 11.409], [5.689, 4.797, 7.221], [2.021, 7.73, 11.043], [2.621, 10.382, 5.912], [6.006, 6.187, 7.993], [9.541, 4.578, 6.316], [8.461, 1.982, 6.821], [1.27, 5.215, 11.134], [5.692, 5.93, 9.533], [0.048, 9.36, 10.268], [9.264, 9.726, 7.096], [2.296, 6.307, 11.73], [1.244, 6.08, 14.665], [1.624, 3.633, 6.921], [2.209, 1.962, 14.765], [8.191, 0.958, 12.381], [5.227, 0.574, 5.66], [6.17, 6.784, 11.885], [0.638, 4.596, 6.057], [1.278, 2.757, 12.153], [5.017, 7.252, 7.273], [6.7, 0.686, 13.014], [5.98, 9.773, 13.361], [9.304, 4.631, 7.95], [4.519, 5.859, 5.123], [5.155, 7.275, 5.646], [0.322, 10.137, 7.14], [1.408, 4.477, 14.975], [4.67, 9.655, 12.415], [6.736, 7.377, 5.262], [9.057, 4.383, 15.25], [4.384, 8.617, 5.225], [4.37, 9.854, 7.771], [8.738, 6.671, 12.719], [9.875, 3.533, 10.422], [0.335, 3.995, 11.637], [8.979, 3.137, 5.799], [3.876, 1.64, 12.486], [10.008, 3.449, 8.835], [7.397, 7.335, 15.632], [9.983, 4.445, 12.905], [3.663, 2.983, 23.356], [1.887, 6.535, 20.729], [8.906, 1.572, 22.871], [3.665, 1.611, 24.831], [1.916, 4.101, 23.054], [5.454, 2.743, 19.222], [0.164, 2.986, 23.352], [7.139, 2.722, 21.235], [5.393, 1.376, 20.725], [1.902, 5.237, 19.083], [5.412, 1.572, 22.87], [3.661, 6.871, 24.802], [0.167, 5.42, 20.914], [0.142, 7.942, 21.163], [7.132, 0.213, 21.052], [1.918, 9.358, 23.042], [5.425, 6.576, 20.706], [8.861, 5.15, 19.176], [7.164, 4.431, 24.875], [0.177, 2.72, 21.147], [3.66, 4.429, 24.877], [0.167, 8.241, 23.323], [5.412, 5.579, 24.44], [8.912, 4.098, 23.06], [8.833, 7.95, 19.258], [3.669, 9.667, 24.861], [8.916, 0.316, 24.448], [0.018, 9.193, 19.491], [5.411, 4.099, 23.065], [0.166, 4.431, 24.869], [7.166, 8.238, 23.327], [3.689, 4.0, 19.408], [0.163, 6.871, 24.794], [5.409, 6.826, 22.848], [3.697, 2.743, 21.171], [8.922, 6.54, 20.71], [5.421, 9.356, 23.046], [1.916, 6.831, 22.844], [4.922, 4.323, 14.669], [7.169, 5.445, 21.076], [7.161, 1.613, 24.832], [0.168, 9.668, 24.861], [0.165, 1.612, 24.822], [8.917, 1.322, 20.729], [3.668, 8.238, 23.324], [7.161, 6.871, 24.803], [7.188, 3.997, 19.658], [3.632, 0.212, 20.987], [0.218, 3.627, 17.358], [7.398, 4.962, 13.666], [8.908, 6.827, 22.845], [7.17, 9.668, 24.866], [4.606, 6.786, 16.128], [3.691, 7.982, 21.189], [0.205, 0.204, 20.857], [1.915, 5.579, 24.433], [3.825, 4.483, 17.242], [7.161, 2.985, 23.358], [2.011, 10.492, 19.021], [7.124, 9.282, 19.642], [8.913, 5.579, 24.435], [8.812, 10.409, 19.206], [7.112, 7.98, 21.188], [5.418, 0.317, 24.45], [1.919, 1.574, 22.869], [0.14, 3.959, 19.415], [8.916, 9.356, 23.043], [1.919, 0.317, 24.447], [8.318, 10.111, 15.735], [1.925, 1.391, 20.716], [3.71, 9.267, 19.591], [5.412, 10.435, 19.194], [0.011, 3.218, 15.59], [5.825, 4.168, 11.526], [9.807, 9.312, 14.336], [3.681, 5.447, 20.864], [2.138, 6.363, 13.353], [0.905, 10.073, 15.057], [3.212, 8.947, 17.162], [5.414, 5.029, 16.325], [3.038, 6.923, 17.346], [2.798, 2.977, 13.385], [5.358, 7.953, 19.195], [1.989, 2.74, 19.249], [6.912, 8.965, 16.265], [5.556, 5.225, 19.132], [10.199, 6.447, 14.58], [5.608, 9.624, 14.932], [8.845, 2.686, 19.279], [1.739, 10.314, 16.89], [1.803, 6.97, 15.917], [1.929, 7.955, 19.282], [6.497, 3.416, 13.158], [0.406, 8.784, 12.79], [0.32, 9.255, 17.437], [8.094, 2.589, 12.313]]}, "structure_after_r2SCAN": {"cell_angstrom": [10.5, 10.5, 30.0], "elements": "Si O Si Si Si O O Si O O Si O O O O O Si O Si O O O O Si O Si Si O O O O Si O O O Si Si Si O O O Si Si Si Si O Si O O O O O O Si O O Si O O O O O O O O O Si O O Si O O Hf Hf O O O O Hf O Hf O O O O O O O Hf O O O O Hf Hf O O O Hf Hf O O Hf Hf O O O Hf O O O O O O O Hf Hf O Hf O O O O O O O O Hf O Hf O Hf Hf O O Hf O Hf O Hf O Hf Hf O Te O Te O O O O Te Te Te O O Te O O O O Te O O Te O O O", "tags": "000101000001100001110101011000110100001110110110101011000011010011101011212221211122111211212222122122212211221122212211112211121211211221221111111111111111111111111111", "positions_angstrom": [[4.517, 4.554, 6.114], [3.075, 4.313, 6.808], [4.161, 9.939, 6.131], [7.346, 7.734, 12.112], [8.043, 7.101, 6.197], [4.287, 0.597, 10.16], [4.951, 3.144, 5.458], [3.866, 0.668, 8.612], [1.1, 3.578, 8.474], [8.564, 9.489, 8.563], [5.426, 1.963, 6.475], [8.057, 0.51, 10.83], [9.145, 0.648, 13.247], [9.339, 2.092, 8.202], [1.422, 2.11, 6.367], [8.844, 5.83, 5.6], [1.598, 0.598, 6.948], [6.935, 8.922, 13.131], [3.604, 0.448, 11.627], [7.852, 8.4, 10.732], [9.036, 8.365, 6.259], [3.604, 6.067, 11.125], [6.899, 2.22, 7.04], [8.957, 5.652, 13.763], [2.257, 0.732, 8.426], [5.191, 5.848, 11.054], [8.7, 9.65, 10.164], [7.51, 6.721, 7.695], [4.508, 1.939, 7.829], [8.569, 0.456, 6.306], [2.07, 10.54, 11.438], [1.008, 9.325, 11.531], [5.689, 4.797, 7.221], [1.779, 7.985, 11.011], [2.621, 10.382, 5.912], [6.006, 6.187, 7.993], [9.541, 4.578, 6.316], [8.461, 1.982, 6.821], [1.09, 5.426, 10.938], [5.722, 5.94, 9.545], [-0.238, 9.614, 10.547], [9.264, 9.726, 7.096], [2.116, 6.516, 11.548], [1.152, 6.437, 14.54], [1.624, 3.633, 6.921], [2.191, 2.222, 14.745], [7.913, 1.161, 12.311], [5.227, 0.574, 5.66], [5.952, 6.963, 11.899], [0.638, 4.596, 6.057], [1.243, 3.042, 12.162], [5.017, 7.252, 7.273], [6.462, 0.87, 13.009], [5.746, 9.97, 13.426], [9.304, 4.631, 7.95], [4.519, 5.859, 5.123], [5.155, 7.275, 5.646], [0.322, 10.137, 7.14], [1.399, 4.922, 15.154], [4.422, 9.837, 12.502], [6.736, 7.377, 5.262], [9.029, 4.544, 15.177], [4.384, 8.617, 5.225], [4.37, 9.854, 7.771], [8.558, 6.91, 12.71], [9.827, 3.546, 10.415], [0.247, 4.196, 11.577], [8.979, 3.137, 5.799], [3.761, 1.876, 12.394], [10.008, 3.449, 8.835], [7.111, 7.599, 15.795], [9.857, 4.699, 12.787], [3.466, 3.484, 23.566], [1.717, 7.046, 20.949], [8.709, 2.073, 23.081], [3.468, 2.111, 25.041], [1.718, 4.601, 23.264], [5.27, 3.232, 19.447], [-0.033, 3.487, 23.562], [6.963, 3.213, 21.435], [5.192, 1.865, 20.923], [1.728, 5.713, 19.389], [5.214, 2.073, 23.08], [3.464, 7.371, 25.012], [-0.041, 5.944, 21.154], [-0.048, 8.458, 21.35], [6.944, 0.716, 21.249], [1.721, 9.858, 23.252], [5.227, 7.074, 20.922], [8.647, 5.67, 19.425], [6.966, 4.932, 25.085], [-0.02, 3.221, 21.367], [3.463, 4.929, 25.087], [-0.031, 8.741, 23.533], [5.214, 6.079, 24.65], [8.715, 4.598, 23.27], [8.635, 8.45, 19.454], [3.472, 10.167, 25.071], [8.719, 0.817, 24.658], [-0.182, 9.676, 19.686], [5.214, 4.599, 23.275], [-0.032, 4.932, 25.079], [6.969, 8.738, 23.537], [3.477, 4.508, 19.64], [-0.035, 7.371, 25.004], [5.212, 7.326, 23.058], [3.472, 3.231, 21.36], [8.708, 7.056, 20.931], [5.223, 9.856, 23.256], [1.718, 7.331, 23.054], [4.801, 4.76, 14.918], [6.959, 5.94, 21.303], [6.963, 2.113, 25.042], [-0.03, 10.169, 25.071], [-0.032, 2.112, 25.032], [8.73, 1.832, 20.926], [3.47, 8.739, 23.534], [6.963, 7.372, 25.013], [6.988, 4.504, 19.881], [3.404, 0.702, 21.137], [-0.024, 4.64, 17.551], [7.313, 5.166, 13.684], [8.71, 7.328, 23.055], [6.973, 10.168, 25.076], [4.362, 7.213, 16.496], [3.502, 8.488, 21.397], [0.03, 0.702, 21.022], [1.718, 6.079, 24.643], [3.606, 4.819, 17.48], [6.964, 3.485, 23.568], [1.799, 10.975, 19.103], [6.931, 9.787, 19.851], [8.716, 6.079, 24.645], [8.628, 10.911, 19.402], [6.929, 8.48, 21.395], [5.221, 0.817, 24.66], [1.722, 2.075, 23.079], [-0.052, 4.516, 19.668], [8.718, 9.856, 23.253], [1.722, 0.817, 24.657], [8.083, 10.367, 15.694], [1.715, 1.905, 20.909], [3.524, 9.73, 19.782], [5.224, 10.934, 19.393], [0.045, 3.769, 15.957], [5.54, 4.372, 11.696], [9.652, 9.655, 14.386], [3.505, 5.948, 21.116], [1.989, 6.452, 13.167], [0.458, 10.674, 15.262], [2.953, 9.358, 17.21], [5.171, 5.405, 16.608], [2.592, 7.426, 17.246], [2.755, 3.209, 13.363], [5.175, 8.458, 19.414], [1.738, 3.216, 19.409], [6.696, 9.268, 16.344], [5.339, 5.717, 19.355], [10.078, 6.671, 14.517], [5.386, 9.88, 15.003], [8.68, 3.193, 19.466], [1.487, 10.754, 17.063], [1.788, 7.587, 15.52], [1.794, 8.444, 19.474], [6.352, 3.658, 13.268], [0.538, 9.128, 13.047], [0.135, 9.62, 17.605], [7.809, 2.802, 12.283]]}, "run_times": ["melt and quench of 2 cells with the learned potential PET-MAD, 64 runs (168 atoms): 2,813 to 6,024 s each on 4 vCPUs (AMD EPYC, Intel Xeon).", "r²SCAN relaxation, 128 runs (168 atoms): 122 to 810 s each on 16 vCPUs (AMD EPYC, Intel Xeon).", "HSE06 single point, 4 runs (168 atoms): 427 to 714 s each on 16 vCPUs (AMD EPYC, Intel Xeon)."]}